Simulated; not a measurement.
{"formula": "Mn2F7", "space_group": "C2/c", "property": "magnetic ordering temperature, exchange couplings and magnons", "method": {"name": "r²SCAN+U+rVV10 (U = 1.7 eV on Mn) fit to collinear orders' energies, with a classical Monte Carlo", "program": "The DFT code and UppASD 6.0.2", "known_error": "On oxides and fluorides with a U it was mostly too low, and came within a quarter of the measured ordering temperature for 7 of 9 in our first test but only 1 of 11 in a second, where it gave 0.1 to 2 times the measured one, and it was far too high for a ferromagnetic iodide."}, "notes": ["These values belong to the calculated collinear order, which may well not be the real one, and another order would have others.", "The couplings are from the energies of collinear orders, with the relaxed crystal held. 24 runs were made, in cells of up to 36 atoms. The k-meshes have 45 to 90 points.", "The model leaves out anisotropy, which can hold a collinear order against a small gain.", "The Curie–Weiss temperature is much rougher than an ordering temperature, and can have the wrong sign where couplings compete.", "A coupling's neighbours are the number of such pairs that an atom of its first site has, on average.", "With the same couplings, quantum spins S would have mean-field and Curie–Weiss temperatures (S + 1)/S times as large as these classical ones.", "With a U the couplings and magnons may still be too strong. Classical spins order too low, which can hide that in the temperature.", "The remaining notes are on the crystal's structure and ground state.", "In our tests on five chlorides and bromides, the gap in r²SCAN with a U was up to 1.5 eV too narrow. We have tested no fluoride, whose gap may be several eV too narrow.", "r²SCAN+U+rVV10 can choose the wrong magnetic order, or give one to a crystal that really has none."], "caution": "Some of these results are doubtful; see the notes after them.", "structure": {"cell": {"a": 5.066, "b": 9.353, "c": 9.627, "beta": 100.88}, "sites": [["Mn", "8f", 0.2188, 0.0302, 0.4214], ["F", "4e", 0, 0.9671, 0.25], ["F", "8f", 0.0233, 0.4247, 0.4011], ["F", "8f", 0.0836, 0.1195, 0.0221], ["F", "8f", 0.1891, 0.3201, 0.6613]], "relaxed_in": "r²SCAN+U+rVV10 (U = 1.7 eV on Mn)", "starting_structure": "a calculated one from the Materials Project"}, "values": {"neel_temperature_K": null, "mean_field_temperature_K": null, "curie_weiss_temperature_K": 536, "model_keeps_the_order": false, "magnon_bandwidth_meV": null, "mean_spins_with_what_they_induce_μB": {"Mn": 3.5}, "chief_couplings": [{"pair": "Mn–Mn", "distance_Å": 3.02, "neighbours": 1, "spins": "parallel", "J_meV": 69.6}, {"pair": "Mn–Mn", "distance_Å": 3.61, "neighbours": 1, "spins": "parallel", "J_meV": 116.2}, {"pair": "Mn–Mn", "distance_Å": 5.32, "neighbours": 2, "spins": "half opposed", "J_meV": -13.3}, {"pair": "Mn–Mn", "distance_Å": 5.32, "neighbours": 2, "spins": "half opposed", "J_meV": 13.3}, {"pair": "Mn–Mn", "distance_Å": 6.32, "neighbours": 2, "spins": "parallel", "J_meV": -23.6}]}, "ground_state": {"method": "r²SCAN+U+rVV10", "program": "dft", "energy_above_hull_meV_per_atom": 75, "magnetic_order": "antiferromagnetic", "kind_of_order_is_decided_in_this_method": false}, "notes_on_the_results": {"notes": ["They are fitted to E = −Σ J e·e over pairs of unit vectors, so a positive J favours parallel spins. There are 16 couplings, out to 7.1 Å, which take in those of longer bonds. Of the couplings, 11 are too small to tell from none, and taken as none. The fit has no separate term for 3 bonds within that reach, the shortest at 6.67 Å, so their couplings are either missing or taken in by others. The fit misses the energies by 2.8 meV per spin, where those energies span 190 meV per spin. So large a misfit could hide weak couplings that matter, so the results are rough.", "All of one atom's couplings add up to: Mn +139 meV. In such a sum each counts as positive where it favours this order.", "Cooled in UppASD, the model ends in a spiral or canted state, 15 meV per spin below this order. That gain is 18.0% of the cooled state's energy. In that state the Mn–Mn pairs at 3.61 Å that are parallel in this order have a mean cosine of +0.69, and the Mn–Mn pairs at 6.32 Å that are parallel in this order have a mean cosine of 0.00.", "In a classical Monte Carlo (UppASD) the cooled state orders at 181 K, against 654 K in mean field. Since that state isn't the collinear order that was calculated, neither of its temperatures is given as a value.", "The remaining notes are on the crystal's structure and ground state.", "Another structure of this formula, one from the Materials Project in space group P2_1, lies 50 meV per atom below the crystal.", "The magnetic order is undecided, since the lowest states are too close to rank with confidence.", "The gap depends on the order: in r²SCAN+U+rVV10 and on the same k-points, another state, with a net moment of 7.0 μB per formula unit, has a gap that is 0.06 eV narrower."]}, "run_times": {"this_property": ["r²SCAN+U+rVV10 single point, 24 runs (spin-polarised): from 15 s (18 atoms, 90 k-points) to 69 s (36 atoms, 54 k-points) on 16 vCPUs, summing to 9.8 min.", "UppASD, classical Heisenberg Monte Carlo temperature scan with the model's ground state (8 spins and 32 couplings per cell, supercells of some thousands of spins): 39 s on 16 vCPUs (AMD EPYC).", "Together these used 2.8 vCPU-hours."]}}